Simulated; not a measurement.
{"formula": "BiSI", "space_group": "Pnma", "property": "the band gap in LAK, TASK, mTASK or HLE17, semilocal stand-ins for a hybrid", "method": {"name": "a meta-GGA made for gaps, starting from the crystal as relaxed in r²SCAN+rVV10", "program": "VASP 6.6.1", "settings": {"functional": "TASK"}, "run_in": "TASK", "in_general": "Each meta-GGA is self-consistent on the ground state's structure and magnetic order, without spin–orbit coupling. In our tests against measured gaps, mean errors for s–p semiconductors and wide-gap insulators were: TASK +0.1 and −0.5 eV, mTASK +0.4 and +0.5, LAK −0.2 and −2.4, HLE17 −0.3 and −1.7, and r²SCAN −0.6 and −2.5. All were low for oxides with empty d shells, and TASK averaged −0.7 in oxides and fluorides. VASP gives the levels, and our own scripts find the band edges. Any check in GPAW calls Libxc through a wrapper of our own for LAK and HLE17, and makes some of its PAW files afresh.", "caveats": ["With Tl, Pb or Bi, TASK's gaps lay 0.9 eV over the measured ones on average in our 15 tests, partly for want of spin–orbit coupling."]}, "notes": ["With Tl, Pb or Bi, TASK's gaps lay 0.9 eV over the measured ones on average in our 15 tests, partly for want of spin–orbit coupling."], "values": {"band_gap_in_TASK_in_eV": 2.68, "excess_of_the_least_direct_gap_over_the_band_gap_in_TASK_in_eV": 0.01}, "structure": {"cell": {"a": 8.578, "b": 4.174, "c": 10.357}, "sites": [["Bi", "4c", 0.1298, 0.25, 0.1232], ["S", "4c", 0.3409, 0.25, 0.4521], ["I", "4c", 0.5094, 0.25, 0.8287]], "relaxed_in": "r²SCAN+rVV10", "starting_structure": "a measured one from the Crystallography Open Database"}, "notes_on_the_results": {"notes": ["Band gap in TASK, by VASP, on the structure that r²SCAN+rVV10 gave: 2.68 eV, indirect, from a point near k = (0, 0, 0.4) to a point near k = (0.23, 0, 0.37). At their nearest, the two edges' k-points lie 0.17 Å⁻¹ apart. The least direct gap is 2.69 eV, at a point near k = (0.2, 0, 0.38). Here k is in the reciprocal axes of the conventional cell.", "Band gap in r²SCAN+rVV10 itself, by our DFT code in the ground state: 2.07 eV, indirect, from a point near k = (0, 0, 0.41) to a point near k = (0.25, 0, 0.42)."]}, "run_times": {"this_calculation": ["VASP, TASK ground state and band-edge search (12 atoms, 36 k-points): 9.0 min on 16 vCPUs (Intel Xeon)."]}}